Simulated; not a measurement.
{"formula": "LiPuN2", "space_group": "I4_1/amd", "property": "relaxed structure and formation energy", "method": {"name": "r²SCAN", "program": "dft", "known_error": "On compounds of Pa to Cm in our tests, with or without rVV10, it missed over 50 measured formation enthalpies by 0.07 to 0.08 eV per atom and 147 volumes by 2.2% on average."}, "notes": ["A learned potential took the relaxation's first steps, and DFT finished it. No distortion of lower symmetry was looked for, except any that an order of spins or orbitals brings, so the crystal may be unstable against one.", "The values with spin–orbit coupling rest on a further run, with no atom moved and the spins started along c. All the others leave it out. With Pa to Cm we haven't tested the coupling's effect on the formation energy against measurement, and it can differ much between functionals and between programs.", "The hull is built from a list of measured and predicted phases of these elements, in the same method. Most of those were relaxed by a learned potential and then loosely by DFT, which in a few left the potential's cell as it was.", "In our tests the cohesive energies of Th to Cm missed by up to 1 eV per atom.", "The density takes Pu's mass number as 244.", "The states at the Fermi level are averaged over about 0.1 eV.", "The formation energy is relative to bcc Li, distorted δ-Pu (not its usual form, antiferromagnetic in r²SCAN, unlike the real metal) and N₂ molecules.", "Our list of phases has no other structure of this formula, so none was compared.", "A partly filled 5f shell has several states in r²SCAN, and a calculation can end in one that is up to 0.1 eV per atom above the lowest, with another gap and another ranking of the magnetic orders. In our tests, r²SCAN's volumes for metals with moments on plutonium ran from 6% too small to 10% too large.", "The moments on plutonium are the spins alone, without the orbital moment, which opposes the spin and is usually as large or larger. The real moments on plutonium, and their order, may be quite different, and in many such metals they vanish.", "Plutonium has no stable isotope, so this crystal is radioactive.", "DFT can miss strong correlation in the 5f bands of plutonium, so the real states at the Fermi level may be quite different.", "r²SCAN can give a metal moments that are too large, or that the real one lacks, and can choose the wrong order."], "values": {"formation_energy_eV_per_atom": -1.102, "energy_above_hull_meV_per_atom": 0, "cohesive_energy_eV_per_atom": 4.7, "band_gap_eV": 0.0, "states_at_fermi_level_per_eV_per_atom": 0.3, "unenhanced_sommerfeld_coefficient_mJ_per_K2_per_mol_of_atoms": 0.72, "density_g_per_cm3": 8.96, "volume_Å3_per_atom": 12.93, "magnetic_order": "ferromagnetic", "kind_of_order_is_decided_in_this_method": true, "net_moment_μB_per_formula_unit": 3.0, "formation_energy_with_spin_orbit_eV_per_atom": -1.188, "band_gap_with_spin_orbit_eV": 0.0, "states_at_fermi_level_with_spin_orbit_per_eV_per_atom": null, "dimensions_of_bonding": 3, "is_polar": false, "nearest_neighbours_Å": {"Li–N": 2.2, "Pu–N": 2.2}, "neighbours": {"Li": "4 N at 2.20 Å [LiN₄, with angles of 92 and 156°]", "Pu": "6 N (4 at 2.20 and 2 at 2.33 Å), 8 Li (4 at 3.05 and 4 at 3.52 Å) and 4 Pu at 3.52 Å [PuN₆ octahedron, angles 78 to 102°]", "N": "2 Li at 2.20 Å and 3 Pu (2 at 2.20 and 1 at 2.33 Å)"}, "shortest_distances_of_other_pairs_Å": {"Li–Li": 3.52}, "lowest_mixture_of_other_formulas": null, "energy_above_that_mixture_meV_per_atom": null}, "structure": {"origin_choice": 2, "cell": {"a": 4.309, "c": 11.138}, "sites": [["Li", "4a", 0, 0.75, 0.125], ["Pu", "4b", 0, 0.25, 0.375], ["N", "8e", 0, 0.25, 0.1659]], "relaxed_in": "r²SCAN", "before_relaxation": {"source": "a calculated one, made by putting other elements into a structure from the Materials Project or the Crystallography Open Database and relaxing it with the learned potential PET-OMat", "space_group": "I4_1/amd", "origin_choice": 2, "cell": {"a": 4.295, "c": 11.084}, "sites": [["Li", "4a", 0, 0.75, 0.125], ["Pu", "4b", 0, 0.25, 0.375], ["N", "8e", 0, 0.25, 0.1681]]}}, "notes_on_the_results": {"notes": ["Through its 4 N, Li shares edges with 4 Pu, and corners with 4 Li (Li–N–Li 156°) and 4 Pu. Through its 6 N, Pu shares edges with 4 Li and 4 Pu, and corners with 4 Li and 4 Pu (Pu–N–Pu 156°).", "The relaxed crystal is itself among the listed phases, one built by analogy with a form of LiUN₂."]}, "run_times": {"relaxation_and_ground_state": ["r²SCAN single point, 7 runs (8 atoms): from 14 s (512 k-points, light settings) to 1.8 min (864 k-points, spin-polarised) on 4 vCPUs (Intel Xeon), summing to 5.9 min.", "r²SCAN single point, 10 runs (spin-polarised): from 38 s (16 atoms, 384 k-points) to 14 min (32 atoms, 128 k-points, light settings) on 16 vCPUs (Intel Xeon), summing to 36 min.", "r²SCAN relaxation, 3 runs (spin-polarised): from 51 s (8 atoms, 400 k-points, 7 steps) to 2.4 min (16 atoms, 240 k-points, 9 steps) on 16 vCPUs (Intel Xeon), summing to 5.5 min.", "r²SCAN single point with band energies (8 atoms, 864 k-points, bands at 184 k-points, spin-polarised): 32 s on 16 vCPUs (Intel Xeon).", "r²SCAN single point with band energies (8 atoms, 864 k-points, bands at 16 k-points, spin-polarised): 70 s on 4 vCPUs (Intel Xeon).", "r²SCAN single point with density of states (8 atoms, 243 k-points, 1,944-point k-mesh for the density of states, spin-polarised): 19 s on 16 vCPUs (Intel Xeon).", "r²SCAN+SOC single point with density of states (8 atoms, 243 k-points, 1,944-point k-mesh for the density of states): 63 s on 16 vCPUs (Intel Xeon).", "Together these used 12 vCPU-hours."]}}